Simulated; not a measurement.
{"what": "Modifying a surface, as before an etch: added F, on bare W(100)", "coverage": "24 F atoms in the cell, which is 30.0 per nm², or 3 for each (1×1) cell of the unreconstructed face", "series": "The coverage changes, through 1, 2, 4, 6, 8, 12, 16 and 24 in the cell.", "method": "Plane-wave PAW DFT in our DFT code, with a smooth cutoff centred on 570 eV, a shifted 4×4 mesh, a dipole correction, and Gaussian smearing of 0.2 eV, extrapolated to zero. Slabs and gases were relaxed in r²SCAN+rVV10. RPBE and rev-vdW-DF2 are single points on the r²SCAN+rVV10 structures and lattice, and of those only rev-vdW-DF2 has dispersion. The cell keeps the untreated lattice, so a modified layer can be strained. Energies have no zero-point, thermal or spin–orbit terms, and none is a barrier. Each slab's energy had a search for lower electronic states, spin-polarised ones included. Each gas is the lowest of a few shapes, in each functional's own lowest spin, which needn't be the measured ground state.", "starting_surface": "W₅₆, over 80.0 Å². The slab was cut from the bulk crystal, with 7 atomic layers. The lowest 2 are held at the bulk's places.", "search": "Basin hopping with short anneals, on the learned potentials PET-MAD-XS and PET-MAD-S (1.6), which have no spin, tried 17,635 structures, with the added atoms on the surface, in its bonds and beneath it. From the lowest, 200 more were tried on another learned potential. In at least one round the lowest there didn't count, as part of its layer had come off or stood too high. The lowest structures on like materials and at a neighbouring coverage (after a further search) were also tried here, first on a learned potential. The surface's own atoms could move, but none was added or lost. A structure didn't count if a molecule had come off, if two like added atoms had bonded, if one lay among the held atoms, or if it stood over 6 Å above the starting top. DFT calculated 10 of them and relaxed 7, with PET-MAD-S choosing the optimiser's steps. 10 others went uncalculated, for want of time. The lowest in this cell needn't be the real surface's form, nor one that it can reach.", "known_errors": "This kind's check against measurements passed for structures, and missed for energies and levels. In r²SCAN+rVV10, 25 bond lengths of adatoms on metals, Si and Ge were off by a mean 1.3% (0.03 Å), and the commonest site was right in all 30 layers, though for I on Ni(100) the lowest structure was a rebuilt one, and not the measured overlayer. It overbound H, O, Cl and I on metals by a mean 12% of the bond to the free atom (0.41 eV in 14 cases, against a mark of 8%), and by 28% in the four with a halogen. On those 14, rev-vdW-DF2 erred by 12% and RPBE by 5%. They take the lowest calculated coverage, which can be below the measured one. In r²SCAN+rVV10, eight changes of a work function, ionisation energy or electron affinity were off by a mean 38% (0.51 eV, against a mark of 25%), and 11 of 12 measured signs were right. The largest error was 87% (2.6 eV), for O on diamond, where the search found a rebuilt layer that the real surface needn't have. Against nine measured enthalpies of reactions among main-group gases, the bare electronic energies were off by a mean 2% (0.16 eV) in r²SCAN+rVV10, 8% in RPBE, 5% in rev-vdW-DF2 and 2% in HSE06. Against four of tungsten's fluorides, which also lack spin–orbit coupling, r²SCAN+rVV10 overbound by a mean 7% (0.9 eV). Removal energies haven't been checked against measurements, and aren't etch rates. They can jump by several eV between coverages, with how well the hole heals. Of about 1,600 whose remaining atoms another calculation also reached, a fifth were over 10% lower with the rest in its lowest known form. RPBE's removal energies can be far below the others'. In one test each on Si, TiN and HfO₂, relaxing the slabs in RPBE at its own volume raised them by 1, 5 and 19% (up to 0.65 eV), which closed under a fifth of that difference. A second search, twice as hard and from another seed, ended over 0.05 eV a cell above or below the first in 3 of 78 plain overlayers, and in 33 of 76 rebuilt layers. Those 33 differed by a median 3% of the mean reaction energy (0.04 eV), and four by over 10%. On the same structures and one k-point, VASP differed from our DFT code by a mean 0.7% in both 173 reaction energies (0.01 eV) and 100 removal energies (0.03 eV). Lower structures can still have been missed. A rebuilt layer's shift of levels depends on the structure that its search ended in, which all the methods share. In 76 such layers a second search moved it by a mean 22% (0.24 eV) in r²SCAN+rVV10, and by up to 2 eV, with a change of sign. It moved 78 plain overlayers' shifts by a mean 4%, and seven of those by 0.05 to 0.5 eV. ", "doubts": ["Some of these results are doubtful; see the notes after them."], "lowest_structure_in_r²SCAN+rVV10": "Back bonds broken in the cell: 11. Added atoms that lie beneath a neighbour: 2. Atoms other than H, N, O, S and halogens that lie over 1.2 Å from the starting places that they best match: 2 W (up to 4.1 Å; 2 lifted by over 1.5 Å, and at most 3.7).", "reaction_energies_eV (negative is downhill)": [{"reaction": "1/2 F₂(g) → F(surface)", "mean_from_the_starting_surface": {"r²SCAN+rVV10": -3.83, "RPBE": -3.28, "rev-vdW-DF2": -3.59}, "methods_on_its_sign": "they agree", "mean_from_16_to_24_in_the_cell": {"r²SCAN+rVV10": -3.3, "RPBE": -2.84, "rev-vdW-DF2": -3.12}}, {"reaction": "F(g) → F(surface)", "mean_from_the_starting_surface": {"r²SCAN+rVV10": -4.7, "RPBE": -4.26, "rev-vdW-DF2": -4.77}, "methods_on_its_sign": "they agree"}, {"reaction": "HF(g) → F(surface) + 1/2 H₂(g)", "mean_from_the_starting_surface": {"r²SCAN+rVV10": -1.02, "RPBE": -0.58, "rev-vdW-DF2": -0.88}, "methods_on_its_sign": "they agree"}], "taking_off_an_atom": {"about": "The energy to take one atom of the surface into the gas, alone or with ligands from within 5 Å. PET-MAD-S ranked up to 12 unlike atoms that have enough within that reach, mostly with only their own and the nearest others, and DFT relaxed what the easiest of those left behind. That had no further search, so each value is an upper bound on its reaction's energy in this cell. A lone atom was taken from a modified site. Bonds and moves are net changes, since a like atom can drop into the hole. Only these products were tried.", "from_this_surface": [{"leaves_as": "WF₅(g)", "its_unpaired_electrons_in_r²SCAN+rVV10": 1, "energy_eV": {"r²SCAN+rVV10": 2.02, "RPBE": 0.96, "rev-vdW-DF2": 1.89}, "methods_on_the_sign": "they agree", "bonds_cut": {"W–F": 1}, "its_ligands": "It had 5 of its 5 ligands already.", "atoms_tried": 4, "largest_move_of_the_rest_Å": 0.26, "doubts": ["Some of these results are doubtful; see the notes after them."], "notes_on_the_results": {"doubts": ["It's magnetic in r²SCAN+rVV10 (6.2 μB over all atoms) but hardly or not at all in RPBE, so that may be r²SCAN's known excess of magnetism."]}}, {"leaves_as": "WF₄(g)", "its_unpaired_electrons_in_r²SCAN+rVV10": 0, "energy_eV": {"r²SCAN+rVV10": 3.98, "RPBE": 2.16, "rev-vdW-DF2": 3.64}, "methods_on_the_sign": "they agree", "bonds_cut": {"W–W": 4, "W–F": 6}, "net_bonds_gained_by_the_rest": {"W–F": 2}, "its_ligands": "It had 4 of its 4 ligands, but by the net change it left 2 of those behind, and took 2 from other atoms.", "atoms_tried": 4, "largest_move_of_the_rest_Å": 2.15, "doubts": ["Some of these results are doubtful; see the notes after them."], "notes_on_the_results": {"doubts": ["It's magnetic in r²SCAN+rVV10 (7.8 μB over all atoms) but hardly or not at all in RPBE, so that may be r²SCAN's known excess of magnetism."]}}, {"leaves_as": "WF₆(g)", "its_unpaired_electrons_in_r²SCAN+rVV10": 0, "energy_eV": {"r²SCAN+rVV10": 0.81, "RPBE": -0.57, "rev-vdW-DF2": 0.49}, "methods_on_the_sign": "they disagree, though the two with dispersion agree", "bonds_cut": {"W–F": 1}, "its_ligands": "It had 6 of its 6 ligands already.", "atoms_tried": 4, "largest_move_of_the_rest_Å": 0.17, "doubts": ["Some of these results are doubtful; see the notes after them."], "notes_on_the_results": {"doubts": ["It's magnetic in r²SCAN+rVV10 (6.2 μB over all atoms) but hardly or not at all in RPBE, so that may be r²SCAN's known excess of magnetism."]}}], "from_the_starting_surface": [{"leaves_as": "W(g)", "its_unpaired_electrons_in_r²SCAN+rVV10": 6, "energy_eV": {"r²SCAN+rVV10": 8.8, "RPBE": 7.91, "rev-vdW-DF2": 9.04}, "methods_on_the_sign": "they agree", "bonds_cut": {"W–W": 6}, "atoms_tried": 3, "largest_move_of_the_rest_Å": 0.24, "doubts": ["Some of these results are doubtful; see the notes after them."], "notes_on_the_results": {"doubts": ["It's magnetic in r²SCAN+rVV10 (6.3 μB over all atoms) but hardly or not at all in RPBE, so that may be r²SCAN's known excess of magnetism."]}}]}, "the_modified_layer": {"about": "All in r²SCAN+rVV10, as means over each group. For the surface's own atoms, two numbers are the values before and after the modification. Bonds are judged by distance. A back bond joins two of the starting surface's atoms, other than H and terminal groups, and counts as broken once it's 25% longer or another atom has gone into it. ICOHP (more negative for a stronger covalent bond, and not a bond energy) and the bond order ICOBI come from our DFT code's own, still provisional projection, and compare only between bonds of the same elements. Bader's charges are left out where their basins are in doubt. Löwdin's depend on the projection, and show only trends.", "added_atoms": [{"atoms": "10 F, bonded to 2 W", "height_over_those_Å": 1.35, "Bader_charge_e": -0.69, "Löwdin_charge_e": -0.46, "F–W": {"length_Å": 2.105, "range_Å": [2.01, 2.15], "ICOHP_eV": -3.0, "ICOBI": 0.32}}, {"atoms": "10 F, bonded to 1 W", "height_over_those_Å": 0.3, "Bader_charge_e": -0.58, "Löwdin_charge_e": -0.35, "F–W": {"length_Å": 1.837, "ICOHP_eV": -6.98, "ICOBI": 0.84}}, {"atoms": "2 F, bonded to 2 W, with at least one of those over 0.6 Å above it", "height_over_those_Å": -0.07, "Bader_charge_e": -0.69, "Löwdin_charge_e": -0.43, "F–W": {"length_Å": 2.068, "range_Å": [1.94, 2.2], "ICOHP_eV": -3.64, "ICOBI": 0.37}}, {"atoms": "2 F, bonded to 3 W", "height_over_those_Å": 1.09, "Bader_charge_e": -0.68, "Löwdin_charge_e": -0.39, "F–W": {"length_Å": 2.201, "range_Å": [2.02, 2.44], "ICOHP_eV": -2.39, "ICOBI": 0.25}}], "lowest_and_highest_added_atom_over_the_starting_top_Å": [-0.11, 5.45], "mean_distance_to_the_nearest_like_added_atom_Å": {"F": 2.51}, "the_surface's_atoms": [{"atoms": "5 W, bonded to 1 F of the added atoms", "rise_Å": -0.01, "Bader_charge_e": [0.06, 0.31], "change_of_Löwdin_charge_e": 0.19, "back_bonds_an_atom": {"before": 8.0, "kept": 6.8, "broken": 1.2}, "kept_back_bonds": {"to": "W", "length_Å": [2.716, 2.751], "ICOHP_eV": [-2.39, -2.36], "ICOBI": [0.532, 0.539]}}, {"atoms": "5 W, bonded to 3 F of the added atoms", "rise_Å": 0.03, "Bader_charge_e": [-0.08, 0.83], "change_of_Löwdin_charge_e": 0.61, "back_bonds_an_atom": {"before": 6.4, "kept": 5.8, "broken": 0.6}, "kept_back_bonds": {"to": "W", "length_Å": [2.733, 2.797], "ICOHP_eV": [-2.46, -2.23], "ICOBI": [0.584, 0.541]}}, {"atoms": "2 W, bonded to 4 F of the added atoms", "rise_Å": 0.1, "Bader_charge_e": [-0.11, 1.29], "change_of_Löwdin_charge_e": 0.92, "back_bonds_an_atom": {"before": 6.0, "kept": 5.5, "broken": 0.5}, "kept_back_bonds": {"to": "W", "length_Å": [2.722, 2.893], "ICOHP_eV": [-2.55, -1.81], "ICOBI": [0.618, 0.443]}}, {"atoms": "2 lifted W, bonded to 6 F of the added atoms", "rise_Å": 3.69, "Bader_charge_e": [-0.11, 3.41], "change_of_Löwdin_charge_e": 2.27, "size_of_the_Hirshfeld_moment_μB": [0, 0.15], "back_bonds_an_atom": {"before": 6.0, "kept": 0.0, "broken": 6.0}}], "broken_back_bonds_in_the_cell": 11, "the_cell's_net_and_summed_absolute_moments_μB": {"before": [5.12, 6.1], "after": [5.39, 6.4], "note": "5.7 of that last sum lies on the held atoms at the slab's back, and not in the modified layer."}}, "levels_eV": {"work_function_before_and_after": {"r²SCAN+rVV10": [4.43, 5.57], "RPBE": [4.17, 5.26], "rev-vdW-DF2": [4.57, 5.6]}, "its_change": {"r²SCAN+rVV10": 1.14, "RPBE": 1.09, "rev-vdW-DF2": 1.03}}, "other_structures": {"others_that_r²SCAN+rVV10_relaxed_to_within_0.01_to_0.2_eV_a_cell": 0}, "structure": {"about": "Relaxed in r²SCAN+rVV10, in Cartesian Å, and without its 32 deepest atoms.", "cell": [[8.942, 0.0, 0.0], [0.0, 8.942, 0.0], [0.0, 0.0, 29.0]], "added": ["F 8.42 7.76 16.82", "F 3.24 3.94 16.81", "F 4.11 1.89 15.38", "F 6.35 8.55 15.38", "F 5.40 4.13 15.29", "F 8.55 0.96 15.27", "F 7.64 6.39 14.69", "F 1.92 3.11 14.69", "F 0.92 7.74 14.61", "F 3.21 5.37 14.59", "F 4.06 3.35 13.18", "F 7.82 8.53 13.18", "F 6.01 1.54 13.01", "F 3.07 7.54 12.85", "F 3.53 1.02 12.78", "F 5.49 8.01 12.77", "F 5.52 5.46 12.77", "F 0.98 1.05 12.77", "F 7.90 3.43 12.76", "F 1.79 3.16 11.82", "F 7.63 6.26 11.82", "F 3.33 5.20 11.51", "F 0.73 7.80 11.51", "F 1.00 5.47 11.26"], "others": ["W 8.11 8.13 15.05", "W 3.64 3.64 15.05", "W 2.36 0.04 11.47", "W 4.51 6.83 11.47", "W 4.73 2.16 11.46", "W 6.63 0.26 11.46", "W 6.67 4.43 11.35", "W 8.90 2.20 11.35", "W 2.25 2.28 9.94", "W 6.75 6.72 9.94", "W 2.15 6.62 9.91", "W 4.48 4.43 9.88", "W 8.90 0.01 9.88", "W 4.48 0.01 9.85", "W 6.73 2.26 9.81", "W 0.00 4.47 9.78", "W 2.22 8.92 8.34", "W 4.45 6.69 8.34", "W 4.46 2.25 8.29", "W 6.72 8.93 8.29", "W 0.02 2.24 8.28", "W 6.71 4.49 8.28", "W 2.23 4.47 8.27", "W 8.94 6.70 8.27"]}, "notes_on_the_results": {"doubts": ["It's magnetic in r²SCAN+rVV10 (6.4 μB over all atoms) but hardly or not at all in RPBE, so that may be r²SCAN's known excess of magnetism.", "Of the starting surface: It's magnetic in r²SCAN+rVV10 (6.1 μB over all atoms) but hardly or not at all in RPBE, so that may be r²SCAN's known excess of magnetism."]}, "run_times": ["r²SCAN+rVV10 relaxation of the starting surface in our DFT code, with other functionals' single points (56 atoms): 7,094 s on 16 vCPUs (AMD EPYC 9755).", "r²SCAN+rVV10 relaxations of a gas in our DFT code, with other functionals' single points, 8 runs (1 to 7 atoms): 29 to 1,851 s each on 8 vCPUs (AMD EPYC).", "r²SCAN+rVV10 relaxations with the treatment undone, in our DFT code (56 atoms): 942 s on 32 vCPUs (AMD EPYC).", "r²SCAN+rVV10 relaxations of the surfaces that products leave behind, in our DFT code, with other functionals' single points, 2 runs (55 to 75 atoms): 1,364 to 29,361 s each on 32 vCPUs (AMD EPYC, Intel Xeon).", "basin hopping on the learned potentials PET-MAD-XS and PET-MAD-S (1.6), 3 runs (80 atoms): 1,801 to 3,593 s each on 16 vCPUs (AMD EPYC).", "random changes to structures, with no calculation: 5 s on 4 vCPUs (AMD EPYC).", "relaxations with a learned potential, and not DFT, 3 runs (80 atoms): 1 to 48 s each on one shared H100.", "r²SCAN+rVV10 relaxations of a coverage's candidates in our DFT code, with other functionals' single points (80 atoms): 18,424 s on 32 vCPUs (Intel Xeon).", "a look for atoms to remove, on the learned potential PET-MAD-S (1.6): 46 s on 32 vCPUs (AMD EPYC 9755)."]}